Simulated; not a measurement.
{"formula": "SrSnTa2O7", "space_group": "I-4m2", "property": "relaxed structure and formation energy", "method": {"name": "r²SCAN", "program": "dft", "known_error": "On oxides and halides in our tests, it missed measured formation enthalpies by 0.07 eV per atom and volumes by 1% on average. Its competing phases and elements may have used any of our builds. Put on one zero, their energies agreed within 0.13 meV per atom in nine of ten, but about one magnetic run in fifty ended in another state."}, "notes": ["A learned potential took the relaxation's first steps, and DFT finished it. No distortion of lower symmetry was looked for, except any that an order of spins or orbitals brings, so the crystal may be unstable against one.", "The values with spin–orbit coupling rest on a further run, with no atom moved. All the others leave it out.", "The hull is built from a list of measured and predicted phases of these elements, in the same method. Most of those were relaxed by a learned potential and then loosely by DFT, which in a few left the potential's cell as it was.", "In our tests the cohesive energies of 22 transition metals missed by 0.4 eV per atom on average, and a compound carries its elements' errors in proportion.", "A label such as O1 counts that element's sites, in the structure's order.", "Our list of phases has no other structure of this formula, so none was compared."], "structure": {"cell": {"a": 3.952, "c": 20.946}, "sites": [["Sr", "2a", 0, 0, 0], ["Sn", "2c", 0, 0.5, 0.25], ["Ta", "4e", 0, 0, 0.4007], ["O", "2b", 0, 0, 0.5], ["O", "4e", 0, 0, 0.3099], ["O", "4f", 0, 0.5, 0.0915], ["O", "4f", 0, 0.5, 0.5879]], "relaxed_in": "r²SCAN", "before_relaxation": {"source": "a calculated one from the Alexandria database", "space_group": "I-4m2", "cell": {"a": 3.989, "c": 21.149}, "sites": [["Sr", "2a", 0, 0, 0], ["Sn", "2c", 0, 0.5, 0.25], ["Ta", "4e", 0, 0, 0.4008], ["O", "2b", 0, 0, 0.5], ["O", "4e", 0, 0, 0.31], ["O", "4f", 0, 0.5, 0.0918], ["O", "4f", 0, 0.5, 0.588]]}}, "values": {"formation_energy_eV_per_atom": -2.826, "energy_above_hull_meV_per_atom": 126, "cohesive_energy_eV_per_atom": 6.54, "band_gap_eV": 0.76, "gap_is_direct": false, "least_direct_gap_eV": 2.25, "density_g_per_cm3": 6.91, "volume_Å3_per_atom": 14.87, "magnetic_order": "none", "formation_energy_with_spin_orbit_eV_per_atom": -2.82, "band_gap_with_spin_orbit_eV": 0.74, "least_direct_gap_with_spin_orbit_eV": 2.22, "dimensions_of_bonding": 3, "is_polar": false, "nearest_neighbours_Å": {"Ta–O": 1.9, "Sn–O": 2.34, "Sr–O": 2.7}, "neighbours": {"Sr": "12 O (4 at 2.70, 4 at 2.75 and 4 at 2.79 Å) [SrO₁₂ cuboctahedron]", "Sn": "4 O at 2.34 Å [SnO₄ tetrahedron, angles 107 to 115°]", "Ta": "6 O at 1.90 to 2.08 Å [TaO₆ octahedron, angles 83 to 97°]", "O1": "2 Ta at 2.08 Å (180° apart) and 4 Sr at 2.79 Å", "O2": "1 Ta at 1.90 Å and 2 Sn at 2.34 Å", "O3 and O4": "2 Ta at 1.98 to 1.99 Å (166 to 171° apart) and 2 Sr at 2.70 to 2.75 Å"}, "shortest_distances_of_other_pairs_Å": {"Sr–Ta": 3.48, "Sn–Ta": 3.72, "Sr–Sr": 3.95, "Sn–Sn": 3.95, "Ta–Ta": 3.95}, "lowest_mixture_of_other_formulas": [{"formula": "SrTa2O6", "space_group": "Pnma", "share_of_atoms": 0.818, "formation_energy_eV_per_atom": -3.296, "structure_is_from": "the Materials Project"}, {"formula": "SnO2", "space_group": "P4_2/mnm", "share_of_atoms": 0.136, "formation_energy_eV_per_atom": -1.869, "structure_is_from": "the Materials Project"}, {"formula": "Sn", "share_of_atoms": 0.045}], "energy_above_that_mixture_meV_per_atom": 126}, "notes_on_the_results": {"notes": ["Through its 12 O, Sr shares faces with 4 Sr and 8 Ta, and corners with 4 Sr. Through its 4 O, Sn shares corners with 4 Sn (Sn–O–Sn 115°) and 4 Ta. Through its 6 O, Ta shares faces with 4 Sr, and corners with 2 Sn and 5 Ta (Ta–O–Ta 166 to 180°).", "The formation energy is relative to fcc Sr (ferromagnetic in r²SCAN, unlike the real metal; the moments lower that metal by about 8 meV per Sr atom), grey Sn, bcc Ta and O₂ molecules.", "No moments survive from a start with parallel spins.", "The band gap is indirect, from the zone-boundary point k = (0.5, 0.5, 0.5) to Γ. The least direct gap lies at the zone-boundary point k = (0, 0, 1). Here k is in the reciprocal axes of the conventional cell.", "At its size, the gap in r²SCAN is typically 20 to 40% too narrow, by our tests, and can be under half the real one."]}, "run_times": {"relaxation_and_ground_state": ["The learned potential PET-MAD, first guess at the structure, which DFT may not use (11 atoms): 13 s on 4 vCPUs (Intel Xeon).", "r²SCAN single point, 4 runs (11 atoms): from 9 s (100 k-points) to 17 s (392 k-points) on 4 vCPUs (AMD EPYC), summing to 51 s.", "r²SCAN relaxation (11 atoms, 128 k-points, 6 steps): 18 s on 4 vCPUs (AMD EPYC).", "r²SCAN single point with band energies, 3 runs (11 atoms, 128 k-points): from 9 s (bands at 10 k-points) to 19 s (bands at 91 k-points) on 4 vCPUs (AMD EPYC), summing to 44 s.", "r²SCAN+SOC single point with band energies (11 atoms, 100 k-points, bands at 10 k-points): 10 s on 16 vCPUs (AMD EPYC).", "Together these used 11 vCPU-minutes."]}}